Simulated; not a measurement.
{"formula": "Ga3AlSb4", "space_group": "P-43m", "property": "Seebeck coefficient against doping and temperature", "of": {"carriers": "electrons"}, "method": {"name": "Boltzmann equation at a constant relaxation time, on r²SCAN's bands with spin–orbit coupling and without rVV10", "program": "The DFT code and BoltzTraP2 26.3.1", "known_error": "In our tests on 18 doped crystals with gaps under 1 eV in r²SCAN, it missed 76 measured coefficients by 24 μV/K in the median, and nine in ten by under 100."}, "notes": ["BoltzTraP2 interpolated the bands from 147 k-points that symmetry leaves distinct, and misses further points near the edges by about 1 meV.", "The undoped values hang on the gap, and the coefficient above all on the assumption that electrons and holes have the same relaxation time. At 300 K they hold only for a perfect crystal, since a real one's defects can outnumber so few carriers.", "Each mass is that of one parabolic band with as many electrons and the same conductivity or Seebeck coefficient. Those are of the electrons alone, and count the undoped crystal's own among them.", "While one sign of carrier conducts, the coefficient depends on how the relaxation time changes with energy, and not on its length. The second set of values has scattering in proportion to the density of states, which in doped crystals missed measurements by more, nearly always falling short, and sometimes had the wrong sign.", "Doping only moves the Fermi level in the static crystal's bands, which is crude at 10²¹ per cm³. Phonon drag and polarons are left out, and whether the crystal can be so doped or so heated isn't calculated.", "The remaining notes are on the crystal's structure and ground state.", "Without spin–orbit coupling, a narrow gap in r²SCAN+rVV10 of a compound of Sb, Te, Hg or Tl can be too wide as well as too narrow.", "With spin–orbit coupling a gap in r²SCAN+rVV10 is usually too narrow, so it needn't be nearer the real one than the gap without."], "caution": "Some of these results are doubtful; see the notes after them.", "structure": {"cell": {"a": 6.119}, "sites": [["Ga", "3c", 0, 0.5, 0.5], ["Al", "1a", 0, 0, 0], ["Sb", "4e", 0.2507, 0.2507, 0.2507]], "relaxed_in": "r²SCAN+rVV10", "starting_structure": "an ordered model of a disordered alloy, made by putting other elements into a structure from the Materials Project or the Crystallography Open Database and relaxing it with the learned potential PET-OMat"}, "values": {"net_doping_per_cm3": [1e+18, 1e+19, 1e+20, 1e+21], "seebeck_coefficient_microvolt_per_K": {"300 K": [-373, -187, -62, -34], "600 K": [-462, -280, -123, -65], "900 K": [-269, -340, -182, -93]}, "seebeck_coefficient_with_scattering_by_density_of_states_microvolt_per_K": {"300 K": [-311, -135, -26, -7], "600 K": [-395, -212, -56, -6], "900 K": [-252, -256, -90, -8]}, "conductivity_over_relaxation_time_1e18_per_ohm_m_s": {"300 K": [0.17, 1.7, 16, 100], "600 K": [0.17, 1.6, 15, 98], "900 K": [0.37, 1.5, 14, 95]}, "undoped_seebeck_coefficient_microvolt_per_K": {"300 K": -308, "600 K": -198, "900 K": -156}, "undoped_seebeck_coefficient_with_scattering_by_density_of_states_microvolt_per_K": {"300 K": -450, "600 K": -255, "900 K": -177}, "undoped_conductivity_over_relaxation_time_1e18_per_ohm_m_s": {"300 K": 6.1e-05, "600 K": 0.031, "900 K": 0.32}, "undoped_carriers_of_each_sign_per_cm3": {"300 K": 240000000000000.0, "600 K": 1.2e+17, "900 K": 1.4e+18}, "fermi_level_above_the_conduction_band_bottom_eV": {"300 K": [-0.04, 0.03, 0.18, 0.5], "600 K": [-0.15, -0.02, 0.16, 0.49], "900 K": [-0.22, -0.09, 0.13, 0.47]}, "conductivity_mass_in_electron_masses": {"300 K": [0.17, 0.17, 0.18, 0.28], "600 K": [0.17, 0.17, 0.19, 0.29], "900 K": [0.19, 0.19, 0.21, 0.3]}, "seebeck_mass_in_electron_masses": {"300 K": [0.39, 0.4, 0.46, 1.1], "600 K": [0.43, 0.43, 0.5, 1.1], "900 K": [0.5, 0.51, 0.59, 1.1]}, "highest_power_factor_over_relaxation_time_1e10_W_per_m_K2_s": {"300 K": 12, "600 K": 42, "900 K": 83}, "doping_at_that_power_factor_per_cm3": {"300 K": 8e+20, "600 K": 1e+21, "900 K": 1e+21}, "seebeck_coefficient_at_that_power_factor_microvolt_per_K": {"300 K": -37, "600 K": -65, "900 K": -93}, "with_a_coefficient_of_at_least_100_microvolt_per_K": {"highest_power_factor_over_relaxation_time_1e10_W_per_m_K2_s": {"300 K": 6.6, "600 K": 25, "900 K": 80}, "doping_at_that_power_factor_per_cm3": {"300 K": 3e+19, "600 K": 2e+20, "900 K": 8e+20}, "seebeck_coefficient_at_that_power_factor_microvolt_per_K": {"300 K": -122, "600 K": -100, "900 K": -101}}, "gap_of_these_bands_eV": 0.53}, "ground_state": {"method": "r²SCAN+rVV10", "program": "dft", "energy_above_hull_meV_per_atom": 2, "magnetic_order": "none"}, "notes_on_the_results": {"notes": ["The undoped crystal's own electrons and holes change the coefficient by 10 μV/K or more up to 10¹⁸ per cm³ at 600 K and up to 10¹⁹ at 900 K, and the second set's often at heavier doping and lower temperature too. Those values hang on the gap, and on giving electrons and holes the same relaxation time. r²SCAN usually makes a gap too narrow. HSE06 gives these bands a gap of 0.83 eV.", "The bands have a gap of 0.53 eV, against a gap of 0.75 eV without spin–orbit coupling.", "Within 0.3 eV of their bottom, the conduction bands have minima at R (one valley, shared by 3 bands) and at Γ (one valley, 0.03 eV higher). Valleys with a barrier of under 15 meV between them count as one.", "The highest power factor is sought among the dopings of 10¹⁷ to 10²¹ per cm³ that give the coefficient the carriers' own sign, and leave the Fermi level within 0.5 eV of the gap. At 600 and 900 K it is still rising at one of those limits. At 300, 600 and 900 K its coefficient is under 100 μV/K in size, so the carriers' own conduction of heat would leave a poor thermoelectric."]}, "run_times": {"this_property": ["r²SCAN single point, 2 runs (8 atoms): 6 s (54 k-points) and 10 s (256 k-points) on 4 vCPUs (AMD EPYC).", "r²SCAN single point with band energies, 2 runs (8 atoms, 5×5×5 k-mesh): 9 s (bands at 10 k-points) and 12 s (bands at 36 k-points) on 4 vCPUs (AMD EPYC).", "r²SCAN+SOC single point with band energies, 4 runs (8 atoms, 5×5×5 k-mesh): from 10 s (bands at 35 k-points) to 20 s (bands at 58 k-points) on 16 vCPUs (AMD EPYC), summing to 62 s.", "BoltzTraP2, band interpolation and Boltzmann transport (8 atoms, 22 bands, 147 irreducible k-points): 13 s on 4 vCPUs (AMD EPYC).", "BoltzTraP2, band interpolation and search for valleys (8 atoms, 22 bands, 147 irreducible k-points): 9 s on 4 vCPUs (AMD EPYC).", "Together these used 20 vCPU-minutes."]}}